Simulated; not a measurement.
{"molecule": "H2O2", "what": "The cross section and rate for the ionisation of hydrogen peroxide by electrons, with its polarisability, in the gas", "formula": "H2O2", "smiles": "OO", "about": "Each species is calculated as one molecule in vacuum, in its lowest form found. Molecules are chosen to fill series, and some have never been made.", "series": ["The ions of the compounds HOX, in the gas"], "method": {"structure": "The lowest form found of the neutral, a singlet, from starts that the learned potential OrbMol-v2 proposed. It was relaxed in ωB97X-D3(BJ), in PySCF.", "cross_section": "The binary-encounter-Bethe (BEB) model of Kim and Rudd (Phys. Rev. A 50, 3954), a formula with no fitted constant, on the binding and kinetic energies of Hartree–Fock orbitals from PySCF 2.15.1. Those are in def2-TZVP. The level with the largest share (100%) of the orbital that ωB97X-D3(BJ)'s ion lacks is moved to ωB97M-V's vertical ionisation energy, as is any that lies above that, and the others keep Hartree–Fock's energies, which are often too deep. The rates depend strongly on those levels, so they're rougher than the peak. It's the total over all the ions that a collision gives, but leaves out excitation followed by autoionisation. Orbitals of like energies are listed together.", "on_G₀W₀'s_levels": "The same sum, on ωB97X-D3(BJ)'s orbitals in that basis, with their binding energies from PySCF's G₀W₀ (density-fitted, by analytic continuation), and with no level moved. Each estimates a band of the photoelectron spectrum, without spin–orbit coupling, though beyond about 20 eV a real band often breaks up into satellites. Levels that DFT puts deeper than 40 eV only keep DFT's energies, and are marked so. A level's make-up is Löwdin's, in the free atoms' orbitals.", "dipole_and_polarisability": "ωB97M-V without its VV10 term, in PySCF, with all electrons in x2c-TZVPPall and diffuse functions. The polarisability is the electronic part alone, from the dipole in small static fields."}, "checks_against_measurements": ["On 13 measured peak cross sections of main-group molecules (etchants, CO2 and halides of Si, Ga, Ge and Sn), BEB on Hartree–Fock's levels is off by a mean of 1.54 Å² (20.6%), and it misses the limits that were set beforehand (20% in values, 50% in their differences, and 85% of those with the right sign). Its mean signed error is -9.8%, and its largest is 3.71 Å². Its differences between related molecules are 38% off, and 10 of the 11 that are clearly not zero have the right sign. On those 13, BEB on G₀W₀'s levels is off by 22.7%, and misses the limits too. On 7 more (alcohols, oxides of nitrogen and C2H2), which are too few to judge, the two are off by 12.5% and 20.6%, or 16.1% and 19.5% with a rough value for SiMe4.", "The rates, and the cross sections away from the peak, aren't checked.", "On 240 measured photoelectron bands up to 20 eV, of 50 small closed-shell molecules with no metal (matched in order), G₀W₀ is off by a mean of 0.24 eV (1.6%) and at most 1.0 eV, which passes the limit of 3% that was set beforehand. On 58 measured first bands of closed shells, many with heavy atoms, G₀W₀ is off by a mean of 0.15 eV (1.3%) and at most 0.5 eV, which passes the limit of 3% that was set beforehand. Radicals' aren't checked.", "On 16 measured polarisabilities (of hydrides, halides, three metallocenes and OsO4), ωB97M-V is off by a mean of 0.31 Å³ (3.6%), which passes the limit of 6% that was set beforehand, as do its trends. Its mean signed error is -2.2%, and its largest is 0.93 Å³. Its differences between related molecules are 11% off, and 23 of the 23 that are clearly not zero have the right sign."], "vertical_ionisation_energy_eV": {"ωB97M-V": 11.56, "PBE0-D3(BJ)": 11.47, "r²SCAN-D4": 11.3, "B2GP-PLYP-D3(BJ)": 11.47, "CCSD(T)": 11.58}, "Hartree–Fock_orbitals_[binding_eV,kinetic_eV,electrons]": [[13.1, 70.8, 2, "moved to the ionisation energy"], [14.0, 68.2, 2], [16.7, 61.8, 2], [19.4, 55.2, 4], [32.9, 79.1, 2], [40.3, 70.3, 2], [561.3, 794.6, 4]], "BEB_cross_section_Å²": {"12 eV": 0.0237, "15 eV": 0.231, "20 eV": 0.772, "30 eV": 1.95, "50 eV": 3.17, "70 eV": 3.64, "100 eV": 3.8, "200 eV": 3.34, "500 eV": 2.12, "1000 eV": 1.33}, "its_peak": {"eV": 100, "Å²": 3.8}, "BEB_rate_coefficient_for_Maxwellian_electrons_m³_per_s": {"kT = 2 eV": {"value": 3.2e-17, "with_the_methods'_highest_and_lowest_ionisation_energies": [3.2e-17, 3.7e-17]}, "kT = 3 eV": {"value": 3.5e-16, "with_the_methods'_highest_and_lowest_ionisation_energies": [3.5e-16, 3.8e-16]}, "kT = 5 eV": {"value": 2.9e-15, "with_the_methods'_highest_and_lowest_ionisation_energies": [2.9e-15, 3.1e-15]}, "kT = 10 eV": {"value": 1.9e-14, "with_the_methods'_highest_and_lowest_ionisation_energies": [1.9e-14, 1.9e-14]}}, "on_G₀W₀'s_levels": {"G₀W₀_levels_[binding_eV,kinetic_eV,electrons,make-up]": [[11.6, 71.4, 2, "96% O 2p"], [12.8, 68.8, 2, "92% O 2p"], [15.6, 62.8, 2, "92% O 2p"], [17.7, 58.5, 2, "79% O 2p"], [18.8, 56.6, 2, "82% O 2p"], [29.3, 79.2, 2, "68% O 2s"], [35.4, 71.0, 2, "76% O 2s"], [524.5, 793.9, 4, "100% O 1s", "DFT's"]], "BEB_cross_section_Å²": {"12 eV": 0.019, "15 eV": 0.289, "20 eV": 0.964, "30 eV": 2.22, "50 eV": 3.53, "70 eV": 4.01, "100 eV": 4.16, "200 eV": 3.62, "500 eV": 2.29, "1000 eV": 1.43}, "its_peak": {"eV": 97, "Å²": 4.16}, "BEB_rate_coefficient_for_Maxwellian_electrons_m³_per_s": {"kT = 2 eV": 3.9e-17, "kT = 3 eV": 4.2e-16, "kT = 5 eV": 3.5e-15, "kT = 10 eV": 2.2e-14}, "agreement": "Its first level, at 11.64 eV, is 1% above ωB97M-V's vertical ionisation energy. Its peak is 9% above that on Hartree–Fock's levels, and its rate at kT = 3 eV is 21% above theirs."}, "in_ωB97M-V": {"dipole_moment_D": 1.74, "mean_polarisability_Å³": 2.2}, "atoms_in_ωB97X-D3(BJ)_Å": "O 0.000 0.000 0.000; O 1.369 0.003 -0.415; H -0.398 -0.563 -0.676; H 1.786 -0.465 0.319", "run_times": ["ωB97X-D3(BJ) relaxations of a neutral species, with its vibrations, and its single points in four functionals and with spin–orbit coupling, and its ions at that structure, its Hartree–Fock orbitals and its dipole in small fields, in PySCF (4 atoms): 30 s on 4 vCPUs (AMD EPYC).", "ωB97X-D3(BJ) single points of a neutral and its cation, with the neutral's Hartree–Fock orbitals and G0W0 levels, in PySCF (4 atoms): 8 s on 4 vCPUs (AMD EPYC)."]}